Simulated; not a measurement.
{"formula": "BaPt2GeBi", "space_group": "P2_1/m", "property": "orbital make-up of the electronic states", "method": {"name": "r²SCAN, with Löwdin's projections of the states", "program": "our DFT code", "known_error": "In our tests on 61 crystals, our DFT code and VASP agreed within 0.05 eV on a centre and 1 point on a share nine times in ten, but another choice of orbitals often changes a share by 10 to 60% of itself, and typically moves a centre by 0.1 eV, or by 0.3 for an early metal's d and 0.7 for a metal's p."}, "notes": ["Our DFT code projects the states on free atoms' orbitals, made orthogonal by Löwdin's method, and our own script averages over energy, so counts and shares are approximate.", "A shell's centre is the mean energy of the middle 80% of its filled states, over all its element's atoms, and its marks are the means around their 10% and 90% points. Its count includes its share of the bonds, so a formally empty shell has one too.", "Energies are from the Fermi level, and states are counted down to −12 eV, or −17 for Ba 5p, Ge 4s, Ge 4p, Bi 6s and Bi 6p. A shell may have gaps between its marks, so its centre is a mean and needn't be a level. Weight in a distant band can pull a mark far out, and the centre too.", "Densities of states are of both spins, and are converged to about 5%, except beside narrow peaks and in dips. Those at the Fermi level are averaged over about 0.1 eV, so beside a steep edge they take in its tail.", "The rest of the states lies in shells that aren't named, such as most elements' outer s, or in no orbital, as between the atoms. Most metals' empty p shells aren't projected on, so their neighbours' counts and shares take in part of that weight.", "The empty d shell of Ba is projected on for the shares, and not for the counts.", "The d shell of Ba is wide enough to take in part of the neighbours' states, so its weight at the Fermi level can be too high.", "These states are calculated without spin–orbit coupling, which would split Ba 5p, Bi 6p and Pt 5d."], "values": {"filled_shells": {"Ba 5p": {"electrons_per_atom": 6.0, "centre_eV": -13.47, "lower_mark_eV": -13.7, "upper_mark_eV": -12.2}, "Pt 5d": {"electrons_per_atom": 9.1, "centre_eV": -3.21, "lower_mark_eV": -4.8, "upper_mark_eV": -1.7}, "Ge 4s": {"electrons_per_atom": 1.6, "centre_eV": -9.03, "lower_mark_eV": -10.2, "upper_mark_eV": -2.9}, "Ge 4p": {"electrons_per_atom": 3.0, "centre_eV": -3.66, "lower_mark_eV": -6.0, "upper_mark_eV": -0.8}, "Bi 6s": {"electrons_per_atom": 1.8, "centre_eV": -11.1, "lower_mark_eV": -13.1, "upper_mark_eV": -5.1}, "Bi 6p": {"electrons_per_atom": 3.4, "centre_eV": -3.31, "lower_mark_eV": -6.9, "upper_mark_eV": -0.6}}, "states_at_the_fermi_level_per_eV_per_atom": 0.34, "mean_states_per_eV_per_atom_in_ranges_from_the_fermi_level": {"−1.5 to 0 eV": 0.49, "−0.3 to 0 eV": 0.38, "0 to 0.3 eV": 0.32, "0 to 1.5 eV": 0.42}, "shares_at_the_fermi_level_percent": {"Pt 5d": 30, "Bi 6p": 24, "Ge 4p": 17, "Ba 5d": 12, "Bi 6s": 3, "Ge 4s": 3, "the rest": 10}, "states_at_the_fermi_level_per_eV_per_atom_of_its_element": {"Ba 5d": 0.2, "Pt 5d": 0.25, "Ge 4s": 0.053, "Ge 4p": 0.29, "Bi 6s": 0.057, "Bi 6p": 0.41}}, "structure": {"cell": {"a": 4.819, "b": 4.69, "c": 10.396, "beta": 90.82}, "sites": [["Ba", "2e", 0.2393, 0.25, 0.2668], ["Pt", "2e", 0.248, 0.25, 0.8381], ["Pt", "2e", 0.6979, 0.25, 0.4942], ["Ge", "2e", 0.219, 0.25, 0.5998], ["Bi", "2e", 0.7473, 0.25, 0.999]], "relaxed_in": "r²SCAN", "starting_structure": "a calculated one from the Open Quantum Materials Database"}, "ground_state": {"method": "r²SCAN", "program": "our DFT code", "energy_above_hull_meV_per_atom": 24, "magnetic_order": "none"}, "notes_on_the_results": {"notes": ["Within 1.5 eV of the Fermi level the density of states, per eV and atom and averaged over about 0.1 eV, is highest (0.66) at the lower end of that range. Within 1.5 eV of the Fermi level it is lowest (0.29) at +0.10 eV."]}, "run_times": {"this_property": ["Our DFT code, r²SCAN single point with density of states, 2 runs (10 atoms, 256 k-points, 1,372-point k-mesh for the density of states): 55 to 62 s each on 16 vCPUs (AMD EPYC).", "Of these, the runs added for the analysis of the shells (methods run: r²SCAN) used 15 vCPU-minutes.", "Of these, the runs added for the analysis of the Fermi level (methods run: r²SCAN) used 17 vCPU-minutes.", "A calculation may also rest on runs that weren't added for it."]}}